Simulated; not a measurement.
{"property": "core-level binding energies and their shifts (XPS)", "surface": "hydroxylated monoclinic HfO₂(-111), with 2.3 terminal OH and 2.3 bridging OH per nm²", "species": "What this step leaves on the surface.", "step": "First ligand exchange, on hydroxylated monoclinic HfO₂(-111), with 2.3 terminal OH and 2.3 bridging OH per nm²: Hf(MeCp)₂Me(OMe) binds at O–H and loses MeCp as MeCpH", "equation": "O–H* + Hf(MeCp)₂Me(OMe) → O–Hf(MeCp)Me(OMe)* + MeCpH", "notation": "A star marks what is bound to the surface. MeCp is methylcyclopentadienyl, Me is methyl and OMe is methoxo.", "molecules": ["Hf(MeCp)₂Me(OMe), methoxo(methyl)bis(methylcyclopentadienyl)hafnium", "MeCpH, 1-methylcyclopentadiene"], "structure_from": "r²SCAN+rVV10 in our DFT code relaxed it, after a search with a learned potential. In that functional the step's energy is -2.22 eV, where a negative one is downhill. That doesn't show that the step occurs, and the product may have lower forms.", "series": ["Core levels after a step on several surfaces: Hf(MeCp)₂Me(OMe) binds at X–H and loses MeCp as MeCpH, changing the surface", "Core levels after a step on hydroxylated monoclinic HfO₂(-111), with 2.3 terminal OH and 2.3 bridging OH per nm²: Hf(MeCp)₂Me(OMe) binds at O–H and loses L as HL, changing which ligand L reacts"], "slab": "The slab was cut from the bulk crystal, with 3 trilayers, of which the lowest is held. Water was split on it, at places that were sought with the learned potential PET-MAD and ranked in r²SCAN+rVV10. Its back has the same ending, which is held too. Here its cell has 79 O, 37 Hf, 24 H and 8 C in all, on 1.31 nm², which makes 0.76 of the added species per nm². A terminal OH can lean over to bridge two Hf at almost no change of energy, so an adsorbate can move it. On the like face of ZrO₂ every OH is bridging.", "definition": "A binding energy is the energy that takes one electron out of that atom's core shell, with the other electrons relaxed and the nuclei held, as in the main line of an X-ray photoelectron spectrum (XPS). It counts from the clean face's vacuum level, with the substrate's own lines held where they are on the clean face, as spectra are aligned in practice. A measured spectrum counts from the sample's Fermi level, and so lies several eV lower, so it's the distances between the lines here, the substrate's included, that compare with one. A shift is this line less the other, so that a positive one is a higher binding energy. Its initial-state part is the change in the depth of the shell's Kohn–Sham level without a hole, and its final-state part is the rest, which is negative where the hole is better screened. Satellites, multiplets and vibrations are left out.", "method": "Plane-wave PAW DFT in VASP 6.6.1, in r²SCAN, HSE06 and PBEsol, all on that one structure, with a cutoff of 450 eV, real-space projectors, Gaussian smearing of 0.05 eV, the Γ point, and the Coulomb kernel cut off across the vacuum. The PAW files are O, Hf_sv_GW, H and C. Each energy is the difference of two self-consistent total energies, with and without the hole (ΔSCF). The hole is spherical and has no spin, and the rest of the core is frozen. The runs have no spin. The electron leaves the slab. Our own classical correction turns the thin slab, with a hole in every cell, into a thick solid with one hole. It treats the hole as a charge in a layered dielectric (after Komsa and Pasquarello, Phys. Rev. Lett. 110, 095505, 2013), whose permittivity is the slab's own answer to a field in r²SCAN. With a hole the bands' fillings are held, with few or no empty bands, so VASP's warnings of too few bands and of their order are expected. The energy is minimised until a step gains under 3 meV, or for at most 16 steps (twice, if those still gain over 30), in PBEsol from the ground state's orbitals, and then in each other functional from the last one's. That aims at the state which grows out of the ground state, though where the hole pulls an empty level down, electrons can drift into it. Charges are Bader's, from critic2, and count the hole's own. They're only a rough guide to a shift, since a hole makes its atom's basin swell, and the border between two atoms of one element moves easily. So a species' gain of Bader electrons overstates what the hole draws from the slab, most of all where its atom is bonded to the surface. A bond here is a distance within about 0.4 Å of the sum of two covalent radii.", "scale": "The calculation gives only differences, so each functional is made to match one measured line of each element, which no shift depends on: Hf 4f7/2 at 14.2 eV from the Fermi level in hafnium (as given by the X-Ray Data Booklet), with HSE06 made to match r²SCAN on HfCl4 gas instead; O 1s at 539.9 eV in H2O gas (as given by Ozaki et al., 2016); C 1s at 290.84 eV in CH4 gas (as given by Wang and Chong, 2025). ", "known_errors": "Our lab check was on OH, water and small molecules on oxides, half of them on TiO₂. r²SCAN missed 14 measured shifts between two lines of one element in one sample by 0.30 eV on average, or 11% of their mean size (HSE06 by 0.31 eV and PBEsol by 0.29 eV), and by 1.1 at most, and had the right sign in 14 of the 14 of 0.2 eV or more. It missed 4 distances between lines of unlike elements by 0.34 eV on average, or 0.16% (HSE06 by 0.26 eV and PBEsol by 0.53 eV), and by 0.5 at most. That met our own marks. It had no case like this one, with such a species on this sort of substrate, so these values' errors may be larger. A transition metal's own line in a compound is less sure: r²SCAN missed 6 measured shifts of Ti, Cr, Fe and Co between gases by 0.45 eV on average, or 18% (HSE06 by 0.30 eV). The scale of Hf is set in a metallic crystal, and carries over to other materials less well. On such scales r²SCAN's binding energies of gases were off from measurements by -0.1 to +0.1 eV for Sn, -1.2 to -0.3 eV for Ti, -1.1 to -0.3 eV for Cr, +0.3 to +0.4 eV for Fe and +0.2 to +0.9 eV for Co (at most 0.3%), and no other element was tested. A distance between such a line and another element's has that error too, and shifts between like compounds should be surer. On the molecules by which we chose the PAW files, r²SCAN's shifts differed on average from those of all-electron PySCF, whose whole core relaxes, by 0.04 eV for Hf (2%; 3 molecules; 0.25 eV in the final-state part alone), 0.03 eV for O (2%; 8 molecules; 0.05 eV in the final-state part alone) and 0.05 eV for C (1%; 10 molecules; 0.03 eV in the final-state part alone). In tests on a few insulators and semiconductors, a line moved by 0.03 eV on average and 0.16 at most with the holes twice as far apart, at the same coverage (21 holes, in PBEsol); by 0.03 eV on average and 0.10 at most with a thicker slab (9 holes, in PBEsol); by 0.01 eV on average and 0.08 at most with a finer k-mesh (15 holes, in PBEsol); by 0.03 eV on average and 0.13 at most with a cutoff of 600 eV and exact projectors (9 holes, in r²SCAN). Between our thin slabs of one compound, the distance of the substrate's own lines from each other varies by up to about 0.4 eV (0.7 in SrTiO₃). No shift of a surface species from a free molecule was checked against measurements, and such a one also has the error of the face's vacuum level. The lines are for this coverage, and include the field of the species in the other cells. In three PBEsol tests outside metals, a quarter of the coverage moved a line by 0.14 to 0.37 eV, or 14 to 27% of the species' change to the vacuum level. A line also depends on its structure: bonds 0.02 Å shorter moved one molecule's Hf 4f by 0.22 eV.", "substrate": {"about": "Its own lines are of a hole on one atom near the clean slab's middle, which is only 5 Å under its outermost atoms, moved by their initial-state shifts to the mean of that element's atoms there.", "binding_energy_eV": {"Hf 4f7/2": {"r²SCAN": 21.33, "HSE06": 21.31, "PBEsol": 20.97}, "O 1s": {"r²SCAN": 535.2, "HSE06": 535.2, "PBEsol": 535.35}}, "standard_deviation_of_those_atoms'_levels_in_r²SCAN_eV": {"Hf": 0.05, "O": 0.21}, "electronic_permittivity_in_the_slab's_middle_in_r²SCAN": 4.5, "change_of_the_vacuum_level_from_the_clean_face's_in_r²SCAN_eV": -0.46}, "lines": [{"line": "Hf 4f7/2", "atom": "Hf1", "which_is": "Hf in C8H13HfO, bonded to O and 6 C, and to 2 O of the surface", "atoms_like_it_with_itself": 1, "bond_lengths_ang": {"O": [2.1], "C": [2.32, 2.53, 2.53, 2.56, 2.56, 2.59], "surface O": [1.94, 2.16]}, "height_over_the_clean_face's_outermost_heavy_atom_ang": 0.9, "binding_energy_eV": {"r²SCAN": 21.01, "HSE06": 20.94, "PBEsol": 20.72}, "shifts": [{"from": "the substrate's own line", "eV": {"r²SCAN": -0.31, "HSE06": -0.36, "PBEsol": -0.25}, "initial-state_part_in_r²SCAN_eV": -0.25, "final-state_part_in_r²SCAN_eV": -0.06}, {"from": "free Hf(MeCp)2Me(OMe)'s Hf bonded to O and 11 C", "eV": {"r²SCAN": 0.18, "HSE06": 0.25, "PBEsol": 0.11}, "initial-state_part_in_r²SCAN_eV": 0.99, "final-state_part_in_r²SCAN_eV": -0.81}], "in_r²SCAN": {"bader_charge_without_and_with_the_hole_e": [2.37, 2.36], "species'_gain_of_bader_electrons_with_the_hole": 0.37, "correction_for_the_hole's_images_already_included_eV": 2.76}}, {"line": "O 1s", "atom": "O2", "which_is": "O in C8H13HfO, bonded to C and Hf, and to Hf of the surface", "atoms_like_it_with_itself": 1, "bond_lengths_ang": {"C": [1.43], "Hf": [2.1], "surface Hf": [2.17]}, "height_over_the_clean_face's_outermost_heavy_atom_ang": 0.5, "binding_energy_eV": {"r²SCAN": 536.94, "HSE06": 536.94, "PBEsol": 537.04}, "shifts": [{"from": "the substrate's own line", "eV": {"r²SCAN": 1.74, "HSE06": 1.74, "PBEsol": 1.69}, "initial-state_part_in_r²SCAN_eV": 1.05, "final-state_part_in_r²SCAN_eV": 0.69}, {"from": "free Hf(MeCp)2Me(OMe)'s O bonded to C and Hf", "eV": {"r²SCAN": 0.5, "HSE06": 0.59, "PBEsol": 0.42}, "initial-state_part_in_r²SCAN_eV": 1.52, "final-state_part_in_r²SCAN_eV": -1.02}], "in_r²SCAN": {"bader_charge_without_and_with_the_hole_e": [-1.24, -0.74], "species'_gain_of_bader_electrons_with_the_hole": 0.22, "correction_for_the_hole's_images_already_included_eV": 2.67}}, {"line": "C 1s", "atom": "C3", "which_is": "C in C8H13HfO, bonded to 3 H and Hf, and to Hf of the surface", "atoms_like_it_with_itself": 1, "bond_lengths_ang": {"H": [1.09, 1.1, 1.1], "Hf": [2.32], "surface Hf": [2.65]}, "height_over_the_clean_face's_outermost_heavy_atom_ang": 0.8, "binding_energy_eV": {"r²SCAN": 288.36, "HSE06": 288.44, "PBEsol": 288.43}, "shifts": [{"from": "free Hf(MeCp)2Me(OMe)'s C bonded to 3 H and Hf", "eV": {"r²SCAN": 0.18, "HSE06": 0.22, "PBEsol": 0.12}, "initial-state_part_in_r²SCAN_eV": 1.25, "final-state_part_in_r²SCAN_eV": -1.07}], "in_r²SCAN": {"bader_charge_without_and_with_the_hole_e": [-0.57, -1.26], "species'_gain_of_bader_electrons_with_the_hole": 0.19, "correction_for_the_hole's_images_already_included_eV": 2.69}}, {"line": "C 1s", "atom": "C4", "which_is": "C in C8H13HfO, bonded to 3 H and O", "atoms_like_it_with_itself": 1, "bond_lengths_ang": {"H": [1.09, 1.09, 1.09], "O": [1.43]}, "height_over_the_clean_face's_outermost_heavy_atom_ang": 1.3, "binding_energy_eV": {"r²SCAN": 291.35, "HSE06": 291.4, "PBEsol": 291.25}, "shifts": [{"from": "free Hf(MeCp)2Me(OMe)'s C bonded to 3 H and O", "eV": {"r²SCAN": -0.38, "HSE06": -0.32, "PBEsol": -0.45}, "initial-state_part_in_r²SCAN_eV": 0.69, "final-state_part_in_r²SCAN_eV": -1.07}], "in_r²SCAN": {"bader_charge_without_and_with_the_hole_e": [0.45, -0.59], "species'_gain_of_bader_electrons_with_the_hole": 0.16, "correction_for_the_hole's_images_already_included_eV": 2.75}}, {"line": "C 1s", "atom": "C5", "which_is": "C in C8H13HfO, bonded to 3 C and Hf", "atoms_like_it_with_itself": 1, "bond_lengths_ang": {"C": [1.41, 1.42, 1.49], "Hf": [2.59]}, "height_over_the_clean_face's_outermost_heavy_atom_ang": 2.7, "binding_energy_eV": {"r²SCAN": 289.8, "HSE06": 289.92, "PBEsol": 289.89}, "shifts": [{"from": "free Hf(MeCp)2Me(OMe)'s C bonded to 3 C and Hf", "eV": {"r²SCAN": -0.2, "HSE06": -0.17, "PBEsol": -0.23}, "initial-state_part_in_r²SCAN_eV": 0.57, "final-state_part_in_r²SCAN_eV": -0.77}], "in_r²SCAN": {"bader_charge_without_and_with_the_hole_e": [-0.12, -1.23], "species'_gain_of_bader_electrons_with_the_hole": 0.17, "correction_for_the_hole's_images_already_included_eV": 2.95}}, {"line": "C 1s", "atom": "C6", "which_is": "C in C8H13HfO, bonded to H, 2 C and Hf", "atoms_like_it_with_itself": 4, "bond_lengths_ang": {"H": [1.08], "C": [1.41, 1.42], "Hf": [2.53]}, "height_over_the_clean_face's_outermost_heavy_atom_ang": 2.9, "binding_energy_eV": {"r²SCAN": 289.56, "HSE06": 289.66, "PBEsol": 289.62}, "shifts": [{"from": "free Hf(MeCp)2Me(OMe)'s C bonded to H, 2 C and Hf (the mean of 8 such atoms, at 289.80 eV in r²SCAN, which lie from 289.61 to 289.94)", "eV": {"r²SCAN": -0.25, "HSE06": -0.22, "PBEsol": -0.27}, "initial-state_part_in_r²SCAN_eV": 0.53, "final-state_part_in_r²SCAN_eV": -0.78}], "in_r²SCAN": {"bader_charge_without_and_with_the_hole_e": [-0.18, -1.28], "species'_gain_of_bader_electrons_with_the_hole": 0.18, "range_of_the_like_atoms'_initial-state_shifts_from_this_one_eV": [-0.07, 0.09], "correction_for_the_hole's_images_already_included_eV": 2.95}}, {"line": "C 1s", "atom": "C7", "which_is": "C in C8H13HfO, bonded to 3 H and C", "atoms_like_it_with_itself": 1, "bond_lengths_ang": {"H": [1.09, 1.09, 1.09], "C": [1.49]}, "height_over_the_clean_face's_outermost_heavy_atom_ang": 2.3, "binding_energy_eV": {"r²SCAN": 290.16, "HSE06": 290.2, "PBEsol": 290.1}, "shifts": [{"from": "free Hf(MeCp)2Me(OMe)'s C bonded to 3 H and C", "eV": {"r²SCAN": -0.34, "HSE06": -0.3, "PBEsol": -0.39}, "initial-state_part_in_r²SCAN_eV": 0.46, "final-state_part_in_r²SCAN_eV": -0.8}], "in_r²SCAN": {"bader_charge_without_and_with_the_hole_e": [0.09, -1.1], "species'_gain_of_bader_electrons_with_the_hole": 0.09, "correction_for_the_hole's_images_already_included_eV": 2.93}}, {"line": "Hf 4f7/2", "atom": "Hf8", "which_is": "surface Hf bonded to 6 O and H, and to C of the species", "atoms_like_it_with_itself": 1, "bond_lengths_ang": {"O": [2.04, 2.11, 2.11, 2.12, 2.19, 2.25], "H": [2.26], "species C": [2.65]}, "height_over_the_clean_face's_outermost_heavy_atom_ang": -1.8, "binding_energy_eV": {"r²SCAN": 21.47, "HSE06": 21.46, "PBEsol": 21.09}, "shifts": [{"from": "the substrate's own line", "eV": {"r²SCAN": 0.14, "HSE06": 0.15, "PBEsol": 0.12}, "initial-state_part_in_r²SCAN_eV": 0.13, "final-state_part_in_r²SCAN_eV": 0.01}], "in_r²SCAN": {"bader_charge_without_and_with_the_hole_e": [2.63, 2.76], "correction_for_the_hole's_images_already_included_eV": 2.43}}, {"line": "O 1s", "atom": "O9", "which_is": "surface O bonded to 3 Hf, and to Hf of the species", "atoms_like_it_with_itself": 1, "bond_lengths_ang": {"Hf": [2.19, 2.23, 2.29], "species Hf": [2.16]}, "height_over_the_clean_face's_outermost_heavy_atom_ang": -1.2, "binding_energy_eV": {"r²SCAN": 535.18, "HSE06": 535.19, "PBEsol": 535.33}, "shifts": [{"from": "the substrate's own line", "eV": {"r²SCAN": -0.02, "HSE06": 0.0, "PBEsol": -0.02}, "initial-state_part_in_r²SCAN_eV": -0.05, "final-state_part_in_r²SCAN_eV": 0.03}], "in_r²SCAN": {"bader_charge_without_and_with_the_hole_e": [-1.35, -0.83], "correction_for_the_hole's_images_already_included_eV": 2.52}}, {"line": "Hf 4f7/2", "atom": "Hf10", "which_is": "surface Hf bonded to 6 O, and to O of the species", "atoms_like_it_with_itself": 1, "bond_lengths_ang": {"O": [2.03, 2.08, 2.15, 2.18, 2.22, 2.23], "species O": [2.17]}, "height_over_the_clean_face's_outermost_heavy_atom_ang": -1.6, "binding_energy_eV": {"r²SCAN": 21.48, "HSE06": 21.47, "PBEsol": 21.11}, "shifts": [{"from": "the substrate's own line", "eV": {"r²SCAN": 0.15, "HSE06": 0.17, "PBEsol": 0.14}, "initial-state_part_in_r²SCAN_eV": 0.06, "final-state_part_in_r²SCAN_eV": 0.09}], "in_r²SCAN": {"bader_charge_without_and_with_the_hole_e": [2.68, 2.83], "correction_for_the_hole's_images_already_included_eV": 2.45}}, {"line": "O 1s", "atom": "O11", "which_is": "surface O bonded to Hf, and to Hf of the species", "atoms_like_it_with_itself": 1, "bond_lengths_ang": {"Hf": [2.01], "species Hf": [1.94]}, "hydrogen_bonds": ["accepted from O, 1.83 Å from the H"], "height_over_the_clean_face's_outermost_heavy_atom_ang": 0.0, "binding_energy_eV": {"r²SCAN": 534.75, "HSE06": 534.71, "PBEsol": 534.92}, "shifts": [{"from": "the substrate's own line", "eV": {"r²SCAN": -0.45, "HSE06": -0.48, "PBEsol": -0.43}, "initial-state_part_in_r²SCAN_eV": -0.49, "final-state_part_in_r²SCAN_eV": 0.04}], "in_r²SCAN": {"bader_charge_without_and_with_the_hole_e": [-1.24, -0.75], "correction_for_the_hole's_images_already_included_eV": 2.62}}], "agreement_of_the_functionals": {"shifts_whose_sign_they_agree_on": 12, "shifts_whose_sign_they_disagree_on": 0, "other_shifts_within_0.1_eV_of_zero_in_one_or_more": 1, "their_mean_span": "0.08 eV, or 21% of the shifts' mean size"}, "clean_face's_top_atoms'_binding_energies_in_r²SCAN_eV": ["O bonded to H and Hf, 0.0 Å deep: 535.96", "Hf bonded to 7 O, 1.9 Å deep: 21.28", "Hf bonded to 7 O, 2.2 Å deep: 21.59", "O bonded to H and 2 Hf, 0.6 Å deep: 536.22", "O bonded to 3 Hf, 1.3 Å deep: 534.75", "O bonded to 3 Hf, 1.2 Å deep: 535.15", "Hf bonded to 6 O, 1.9 Å deep: 21.52", "O bonded to 4 Hf, 2.8 Å deep: 535.51", "O bonded to 3 Hf, 2.0 Å deep: 534.75", "O bonded to 3 Hf, 1.7 Å deep: 535.11", "O bonded to 3 Hf, 3.2 Å deep: 535.19"], "structure": {"about": "In Å, with z along the outward normal. The atoms with lines are numbered, and the rest of the species and the slab's nearest atoms follow.", "cell_ang": [[11.87, 0.0, 0.0], [-4.945, 11.033, 0.0], [0.0, 0.0, 25.0]], "atoms": ["Hf1 0.00 0.00 0.00", "O2 0.89 1.87 -0.35", "C3 1.23 -1.97 -0.05", "C4 1.30 2.97 0.47", "C5 -1.81 0.35 1.82", "C6 -0.75 1.24 2.07", "C7 -3.20 0.72 1.44", "Hf8 0.98 -2.00 -2.69", "O9 0.56 0.06 -2.09", "Hf10 1.49 2.06 -2.43", "O11 -1.70 -0.11 -0.91", "C -1.30 -0.96 1.99", "C 0.40 0.49 2.45", "C 0.05 -0.87 2.41", "H -1.85 -1.87 1.83", "H -3.23 1.68 0.92", "H -3.83 0.80 2.33", "H -3.64 -0.03 0.78", "H -0.82 2.32 2.01", "H 1.37 0.89 2.73", "H 0.70 -1.70 2.63", "H 1.89 -2.55 -0.70", "H 1.99 -1.54 0.62", "H 0.70 -2.73 0.53", "H 1.51 2.63 1.49", "H 0.52 3.73 0.49", "H 2.23 3.40 0.07", "H -2.58 -1.70 -1.12", "Hf -1.57 0.45 -2.84", "O 2.74 3.61 -2.80", "O 1.03 -2.18 -4.72", "O 2.44 1.03 -3.97", "O 2.08 -3.79 -2.83", "O 3.00 -1.41 -2.62", "O -0.28 -3.58 -2.04", "O -0.30 2.03 -3.63", "O 3.28 1.22 -1.52", "O 0.40 3.96 -2.08", "O -1.07 -1.50 -3.48", "O 3.83 -3.87 -0.89", "H 3.79 1.94 -1.08", "O 4.49 3.58 -0.83", "O -3.54 -0.09 -2.90", "O -3.10 -2.44 -1.50", "O -2.63 2.29 -2.60", "H 3.03 -5.38 -1.12", "H 4.64 -3.90 -0.38", "Hf 4.08 -3.23 -2.82", "H 5.31 3.55 -0.34", "Hf 4.20 0.20 -3.10", "Hf -2.05 -3.49 -3.10"]}, "run_times": ["the ground state of a slab in VASP, in PBEsol and then r²SCAN and then HSE06, with its answer to a field (148 atoms): 5,238 s on 16 vCPUs (AMD EPYC).", "a core hole of a slab in VASP, in PBEsol and then r²SCAN and then HSE06, 11 runs (148 atoms): 2,067 to 3,842 s each on 16 vCPUs (AMD EPYC, Intel Xeon)."]}